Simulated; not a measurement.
{"formula": "Y2HfIr2In3", "space_group": "Amm2", "property": "electric field gradients and quadrupole couplings", "method": {"name": "r²SCAN", "program": "dft", "known_error": "These runs use's own PAW data, which differ from the ground state's."}, "notes": ["The gradients are for atoms at rest. Vzz is the tensor's principal value of largest size. A coupling is the size of eQVzz/h, for the isotope's tabulated quadrupole moment Q (Stone, IAEA, INDC(NDS)-0833, 2021). A site's number counts its element's sites in the structure's order.", "Spin–orbit coupling is left out, which can move the gradients at and beside Hf, Ir and In. In our tests it moved some heavy elements' by next to nothing, and Bi's in Bi₂Se₃ by over half."], "caution": "Some of these results are doubtful; see the notes after them.", "values": {"sites": {"Y": {"Vzz_1e21_V_per_m2": 8.46, "asymmetry": 0.36}, "Hf": {"Vzz_1e21_V_per_m2": 30.8, "asymmetry": 0.01, "isotope": "177Hf", "quadrupole_coupling_size_MHz": 2507, "highest_NQR_line_MHz": 537}, "Ir": {"Vzz_1e21_V_per_m2": 25.5, "asymmetry": 0.65, "Vzz_axis": "along a", "isotope": "191Ir", "quadrupole_coupling_size_MHz": 504, "highest_NQR_line_MHz": 269}, "In1": {"Vzz_1e21_V_per_m2": -8.98, "asymmetry": 0.94, "isotope": "115In", "quadrupole_coupling_size_MHz": 168, "highest_NQR_line_MHz": 25.8}, "In2": {"Vzz_1e21_V_per_m2": -11.0, "asymmetry": 0.65, "isotope": "115In", "quadrupole_coupling_size_MHz": 206, "highest_NQR_line_MHz": 33.1}}}, "structure": {"cell": {"a": 3.491, "b": 13.123, "c": 7.633}, "sites": [["Y", "4d", 0, 0.2103, 0], ["Hf", "2a", 0, 0, 0.3579], ["Ir", "4e", 0.5, 0.1537, 0.2952], ["In", "2b", 0.5, 0, 0.0207], ["In", "4e", 0.5, 0.1139, 0.6686]], "relaxed_in": "r²SCAN", "starting_structure": "a calculated one from the Open Quantum Materials Database"}, "ground_state": {"method": "r²SCAN", "program": "dft", "energy_above_hull_meV_per_atom": 98, "magnetic_order": "none"}, "notes_on_the_results": {"notes": ["By Löwdin's projections in the DFT code, Ir's d orbitals hold 8.13 electrons, and dxy + dx²−y² − (dxz + dyz)/2 − dz² is +0.04, with z along the axis of Vzz. These counts move charge from anions to cations, so they compare only between sites with like neighbours, and to about 0.03 electron. A positive imbalance makes Vzz more positive, but uneven p orbitals, which aren't counted, often outweigh it.", "The gradient at Ir is less sure than the known error says.", "At Y, Hf, In1 and In2, a coarser mesh of k-points may change the gradient by up to a quarter, or by 0.04 × 10²¹ V/m² where it is small.", "Where the asymmetry is near 1, Vzz's sign and axis say little."]}, "run_times": {"this_property": ["r²SCAN single point with electric field gradients (8 atoms, 2,304 k-points): 3.5 min on 4 vCPUs (Intel Xeon).", "r²SCAN single point with electric field gradients on a coarser k-mesh as a check (8 atoms, 1,080 k-points): 72 s on 4 vCPUs (Intel Xeon).", "r²SCAN single point (8 atoms, 528 k-points): 46 s on 4 vCPUs (AMD EPYC).", "Together these used 22 vCPU-minutes."]}}